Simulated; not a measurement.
{"material": "amorphous Al₀.₉Sc₀.₁O₁.₀₉N₀.₂₇ on Si", "family": "amorphous insulators on silicon, germanium and other cubic channels", "design": {"channel": "Si", "host": "Al", "guest": "Sc", "share": 0.1, "nitrogen": 0.2}, "what": "one cell of amorphous Al₀.₉Sc₀.₁O₁.₀₉N₀.₂₇", "formula": "Al47Sc5N14O57", "method": "Quenched from the melt with the learned potential PET-MAD, which also gave the vibrations, and relaxed with its cell in r²SCAN (our DFT code). The gap with vibrations is from one snapshot, so its difference from the gap at rest is noisy. A gap is at Γ. It passes over one filled level for every 20 anions, and up to as many empty ones that are spread over fewer than ten atoms. Our DFT code is version 0.2.0, and VASP is version 6.6.1, in our patched build r10. PET-MAD gives forces in two ways, as the gradient of its energy and by a quicker direct prediction, which needn't agree with it. This cell was quenched with the gradient, and the glasses in the method's own check against measurements with the direct forces. The optical permittivity is from r²SCAN in VASP.", "check_against_measurements": {"summary": "This method failed its check, against internal photoemission from one group on 12 channels and photoemission from seven groups on silicon. Between channels, a change in the insulator's conduction edge over the channel's valence edge was 0.68 eV off (root mean square), where 0.5 was allowed and predicting no change gives 0.70. A change of insulator was 0.69 eV off for electrons, against 0.64, and 0.87 for holes, against 0.92. Without silica, both were about twice as far off as predicting no change. Against internal photoemission, the conduction edges of insulators other than silica lay 0.5 eV too low on silicon, on average, and 0.5 eV too high on germanium. Barriers for holes were 0.7 eV too high on average, and Al₂O₃'s and HfO₂'s on silicon 0.9 to 2.3 eV too high. Nine of the alloy channels weren't compared, SiGe among them. The channel's gap, which the barrier for electrons subtracts, is unchecked, as are the density, the permittivity and the bonds.", "properties": {}}, "caveats": ["By our own rule, a cell is partly crystallised if its cations' strongest Bragg peak is over half a perfect crystal's. Glassy ones have 0.15 to 0.4 of it, and some lie between.", "The hybrid's gaps of these glasses can miss those of real films by about 2 eV either way. Silica's is 9.9 eV against a measured 8.9 (Afanas'ev and Stesmans, 2000)."], "quench_ps": 13.8, "partly_crystallised": false, "density_g_cm3": 3.156, "optical_permittivity_zz": 3.257, "gap_ev": {"r2scan": 4.081, "hse06": 4.965, "dielectric_dependent_pbe0": 6.211, "dielectric_dependent_pbe0_with_vibrations": 5.653}, "cations": {"Al": {"anions_around": 4.34, "median_bond_angstrom": 1.834}, "Sc": {"anions_around": 5.8, "median_bond_angstrom": 2.165}}, "largest_force_left_ev_angstrom": 0.026, "structure_from_learned_potential": {"lattice_angstrom": [[11.097, 0.0, 0.0], [0.0, 11.097, 0.0], [0.0, 0.0, 11.097]], "sites_fractional": [["Al", 0.6951, 0.5755, 0.6292], ["O", 0.2143, 0.4208, 0.7104], ["O", 0.0016, 0.8707, 0.5821], ["O", 0.9242, 0.0581, 0.7363], ["Al", 0.1499, 0.9181, 0.5557], ["Al", 0.9586, 0.642, 0.9638], ["O", 0.5022, 0.1796, 0.2278], ["Al", 0.8042, 0.4848, 0.1224], ["Al", 0.9261, 0.2386, 0.3435], ["Al", 0.7323, 0.887, 0.3081], ["Al", 0.9655, 0.1113, 0.8957], ["O", 0.5886, 0.3032, 0.4273], ["O", 0.7135, 0.1825, 0.8286], ["O", 0.705, 0.8858, 0.731], ["Sc", 0.2099, 0.5777, 0.8271], ["Al", 0.4231, 0.6493, 0.0148], ["Al", 0.7549, 0.0482, 0.4724], ["O", 0.1136, 0.6462, 0.6671], ["Al", 0.3951, 0.7887, 0.5478], ["Al", 0.3081, 0.8556, 0.7962], ["N", 0.5004, 0.2242, 0.7005], ["Al", 0.6585, 0.1578, 0.2372], ["O", 0.0051, 0.6625, 0.437], ["O", 0.0811, 0.3252, 0.325], ["O", 0.2534, 0.1419, 0.2239], ["O", 0.231, 0.7991, 0.4983], ["O", 0.3444, 0.256, 0.9128], ["Sc", 0.9857, 0.5178, 0.3074], ["O", 0.4118, 0.7596, 0.1245], ["O", 0.1293, 0.9279, 0.2367], ["Sc", 0.374, 0.2413, 0.1147], ["O", 0.4362, 0.7605, 0.8971], ["O", 0.0667, 0.2426, 0.857], ["Al", 0.0193, 0.0039, 0.3368], ["O", 0.8816, 0.3913, 0.4292], ["O", 0.4073, 0.7005, 0.4172], ["O", 0.6794, 0.0909, 0.6112], ["N", 0.5607, 0.6802, 0.5944], ["O", 0.4947, 0.3583, 0.0479], ["Al", 0.2283, 0.4203, 0.3327], ["Al", 0.1485, 0.2779, 0.7303], ["N", 0.6547, 0.0289, 0.341], ["N", 0.4156, 0.1281, 0.4585], ["Al", 0.1448, 0.6653, 0.5109], ["Al", 0.4966, 0.6573, 0.7579], ["Al", 0.174, 0.4895, 0.0773], ["Sc", 0.0413, 0.8774, 0.7834], ["Al", 0.6782, 0.2526, 0.6867], ["Al", 0.2627, 0.1577, 0.515], ["Al", 0.4371, 0.8939, 0.0013], ["O", 0.9971, 0.1317, 0.2362], ["O", 0.0598, 0.9895, 0.9334], ["O", 0.0078, 0.7459, 0.0818], ["N", 0.9112, 0.0985, 0.4494], ["O", 0.6556, 0.4143, 0.6619], ["Al", 0.4031, 0.4095, 0.9255], ["O", 0.6771, 0.4495, 0.2246], ["O", 0.1984, 0.9314, 0.7028], ["Al", 0.4618, 0.7515, 0.2745], ["Al", 0.9002, 0.7808, 0.4925], ["O", 0.7287, 0.3987, 0.9878], ["N", 0.8388, 0.6212, 0.247], ["O", 0.9412, 0.4128, 0.1419], ["O", 0.6266, 0.7689, 0.3063], ["Al", 0.4967, 0.3966, 0.6786], ["Al", 0.6766, 0.5464, 0.9381], ["O", 0.7891, 0.8821, 0.1543], ["Al", 0.7468, 0.2423, 0.9757], ["Al", 0.5071, 0.5814, 0.4609], ["N", 0.6635, 0.6317, 0.8015], ["O", 0.5799, 0.9373, 0.0222], ["O", 0.5148, 0.5843, 0.2809], ["O", 0.6714, 0.5337, 0.4444], ["Al", 0.8983, 0.7669, 0.1932], ["O", 0.3034, 0.9572, 0.0689], ["Al", 0.6375, 0.8315, 0.5877], ["O", 0.205, 0.5271, 0.4603], ["Al", 0.0141, 0.3483, 0.9871], ["Al", 0.7136, 0.3812, 0.377], ["N", 0.3735, 0.3773, 0.259], ["Al", 0.3768, 0.1498, 0.7992], ["Al", 0.1206, 0.2251, 0.2054], ["O", 0.7748, 0.2517, 0.2931], ["O", 0.2631, 0.31, 0.4698], ["Al", 0.4932, 0.9977, 0.3917], ["O", 0.2578, 0.1697, 0.6813], ["Al", 0.2756, 0.4348, 0.5661], ["Al", 0.922, 0.3732, 0.5867], ["O", 0.7034, 0.1355, 0.087], ["Al", 0.2782, 0.9841, 0.2246], ["N", 0.932, 0.7303, 0.8267], ["Al", 0.6807, 0.6127, 0.2966], ["O", 0.1549, 0.5287, 0.2297], ["O", 0.4017, 0.9126, 0.2975], ["O", 0.5602, 0.5754, 0.0474], ["O", 0.357, 0.7378, 0.6962], ["Al", 0.5113, 0.0944, 0.5927], ["O", 0.1529, 0.3199, 0.081], ["O", 0.8211, 0.9987, 0.9216], ["Al", 0.7588, 0.0309, 0.7773], ["O", 0.1891, 0.7848, 0.8879], ["O", 0.904, 0.2272, 0.9893], ["O", 0.1536, 0.0465, 0.4628], ["N", 0.0646, 0.5117, 0.9468], ["Al", 0.9567, 0.628, 0.6929], ["O", 0.9139, 0.8623, 0.3336], ["O", 0.8256, 0.2555, 0.6249], ["N", 0.8202, 0.6881, 0.6111], ["Al", 0.45, 0.2641, 0.3632], ["O", 0.9231, 0.4778, 0.6944], ["O", 0.3881, 0.9912, 0.8449], ["Al", 0.7771, 0.747, 0.7722], ["O", 0.757, 0.8817, 0.4857], ["Sc", 0.1366, 0.8763, 0.0447], ["O", 0.0473, 0.2663, 0.6044], ["Al", 0.9419, 0.1452, 0.603], ["O", 0.8108, 0.6022, 0.0102], ["Al", 0.511, 0.4613, 0.1725], ["Al", 0.7238, 0.9789, 0.0444], ["N", 0.308, 0.5329, 0.9954], ["O", 0.4298, 0.4663, 0.5471], ["N", 0.4431, 0.4993, 0.7949], ["N", 0.5009, 0.9244, 0.5499]]}, "structure_after_r2scan": {"lattice_angstrom": [[11.345, -0.031, 0.07], [-0.031, 10.848, 0.005], [0.07, 0.005, 11.121]], "sites_fractional": [["Al", 0.7011, 0.5719, 0.618], ["O", 0.2167, 0.4217, 0.7088], ["O", 0.004, 0.87, 0.5866], ["O", 0.9295, 0.0515, 0.7487], ["Al", 0.15, 0.9177, 0.5628], ["Al", 0.952, 0.6495, 0.9673], ["O", 0.4817, 0.1601, 0.2159], ["Al", 0.8042, 0.4908, 0.1201], ["Al", 0.9278, 0.2351, 0.3467], ["Al", 0.7055, 0.8841, 0.3056], ["Al", 0.974, 0.111, 0.9044], ["O", 0.5835, 0.2961, 0.3663], ["O", 0.7125, 0.1729, 0.8306], ["O", 0.7146, 0.8935, 0.7226], ["Sc", 0.1949, 0.5765, 0.8312], ["Al", 0.4059, 0.6566, 0.0228], ["Al", 0.7561, 0.0543, 0.4566], ["O", 0.1148, 0.6533, 0.6703], ["Al", 0.3931, 0.7939, 0.5495], ["Al", 0.3096, 0.8507, 0.8022], ["N", 0.5054, 0.2202, 0.7004], ["Al", 0.6403, 0.1764, 0.245], ["O", 0.0107, 0.6532, 0.4446], ["O", 0.0769, 0.3303, 0.3269], ["O", 0.2513, 0.1457, 0.2303], ["O", 0.2345, 0.8009, 0.5038], ["O", 0.3444, 0.2565, 0.9095], ["Sc", 0.9825, 0.5178, 0.3079], ["O", 0.361, 0.7236, 0.1543], ["O", 0.1425, 0.9289, 0.2319], ["Sc", 0.3641, 0.2369, 0.1043], ["O", 0.4208, 0.7773, 0.9144], ["O", 0.0719, 0.2426, 0.8621], ["Al", 0.0311, 0.0008, 0.3393], ["O", 0.8812, 0.3883, 0.4342], ["O", 0.4068, 0.6934, 0.4292], ["O", 0.6725, 0.109, 0.5811], ["N", 0.5707, 0.6756, 0.5901], ["O", 0.4904, 0.3574, 0.0475], ["Al", 0.2255, 0.4266, 0.3325], ["Al", 0.1471, 0.2771, 0.7304], ["N", 0.6457, 0.0335, 0.3359], ["N", 0.4129, 0.1312, 0.4574], ["Al", 0.1481, 0.6646, 0.5133], ["Al", 0.5062, 0.6502, 0.749], ["Al", 0.1736, 0.4928, 0.0786], ["Sc", 0.0477, 0.8731, 0.7911], ["Al", 0.6836, 0.2426, 0.6855], ["Al", 0.2619, 0.1574, 0.5135], ["Al", 0.4452, 0.9282, 0.9772], ["O", 0.0019, 0.1293, 0.2391], ["O", 0.0663, 0.9868, 0.9421], ["O", 0.003, 0.7542, 0.0841], ["N", 0.9137, 0.0944, 0.4517], ["O", 0.6615, 0.4067, 0.6504], ["Al", 0.4048, 0.4122, 0.9226], ["O", 0.6804, 0.4547, 0.2168], ["O", 0.2025, 0.9286, 0.7079], ["Al", 0.4443, 0.7393, 0.2812], ["Al", 0.9072, 0.7803, 0.4874], ["O", 0.7259, 0.4057, 0.9852], ["N", 0.8365, 0.6281, 0.255], ["O", 0.936, 0.4155, 0.1416], ["O", 0.6084, 0.7634, 0.2946], ["Al", 0.5055, 0.3906, 0.6773], ["Al", 0.6687, 0.5573, 0.9443], ["O", 0.789, 0.8889, 0.1705], ["Al", 0.7456, 0.2461, 0.9754], ["Al", 0.5103, 0.5758, 0.4625], ["N", 0.6632, 0.6382, 0.8032], ["O", 0.5868, 0.9384, 0.0199], ["O", 0.5135, 0.5706, 0.2931], ["O", 0.6738, 0.5261, 0.4423], ["Al", 0.9022, 0.7759, 0.2039], ["O", 0.3189, 0.9683, 0.0662], ["Al", 0.6395, 0.8336, 0.582], ["O", 0.2175, 0.5313, 0.463], ["Al", 0.0113, 0.352, 0.992], ["Al", 0.7171, 0.38, 0.368], ["N", 0.3622, 0.3791, 0.2482], ["Al", 0.3778, 0.1569, 0.7907], ["Al", 0.1209, 0.227, 0.2098], ["O", 0.7808, 0.2458, 0.2967], ["O", 0.2587, 0.3105, 0.464], ["Al", 0.4902, 0.0003, 0.3863], ["O", 0.2606, 0.1731, 0.6786], ["Al", 0.283, 0.4319, 0.5655], ["Al", 0.9264, 0.3664, 0.5894], ["O", 0.6968, 0.148, 0.0938], ["Al", 0.2884, 0.9863, 0.2219], ["N", 0.9302, 0.7305, 0.8245], ["Al", 0.677, 0.6106, 0.2932], ["O", 0.1491, 0.5331, 0.2304], ["O", 0.4002, 0.9076, 0.3], ["O", 0.5467, 0.5849, 0.0503], ["O", 0.3715, 0.7401, 0.7004], ["Al", 0.5132, 0.0972, 0.585], ["O", 0.1468, 0.3205, 0.0823], ["O", 0.8278, 0.9964, 0.9416], ["Al", 0.7732, 0.023, 0.7989], ["O", 0.1868, 0.7779, 0.8885], ["O", 0.9004, 0.2314, 0.9846], ["O", 0.154, 0.045, 0.4651], ["N", 0.0596, 0.518, 0.9531], ["Al", 0.9597, 0.6287, 0.6892], ["O", 0.9451, 0.8582, 0.3392], ["O", 0.8344, 0.248, 0.64], ["N", 0.8254, 0.6856, 0.6084], ["Al", 0.4322, 0.2596, 0.3462], ["O", 0.9399, 0.4735, 0.6958], ["O", 0.3923, 0.9974, 0.8367], ["Al", 0.78, 0.7465, 0.7661], ["O", 0.7552, 0.8758, 0.4678], ["Sc", 0.146, 0.8711, 0.0528], ["O", 0.0495, 0.2568, 0.6068], ["Al", 0.9433, 0.1338, 0.6079], ["O", 0.8044, 0.614, 0.0139], ["Al", 0.5035, 0.461, 0.1724], ["Al", 0.7238, 0.9873, 0.0596], ["N", 0.3017, 0.5305, 0.9847], ["O", 0.4371, 0.4518, 0.5441], ["N", 0.4561, 0.4942, 0.7921], ["N", 0.5037, 0.9251, 0.5461]]}, "run_times": ["r²SCAN and HSE06 on the channel's crystal in our DFT code (8 atoms): 26 s on 16 vCPUs (Intel Xeon).", "melt and quench of the insulator on the channel with PET-MAD, 10 runs (242 atoms): 594 to 1,226 s each on 16 vCPUs (AMD EPYC, Intel Xeon).", "r²SCAN relaxation of the stack in our DFT code, 10 runs (242 atoms): 80 to 140 s each on 16 vCPUs (AMD EPYC, Intel Xeon).", "melt, quench and vibrations of the glass with PET-MAD, on its energy's gradient, 6 runs (123 atoms): 3,840 to 4,136 s each on 4 vCPUs (AMD EPYC, Intel Xeon).", "r²SCAN relaxation of the glass in our DFT code, 6 runs (123 atoms): 147 to 683 s each on 16 vCPUs (Intel Xeon).", "levels of the glass in our DFT code, once with HSE06 and twice with dielectric-dependent PBE0, 6 runs (123 atoms): 121 to 881 s each on 16 vCPUs (AMD EPYC, Intel Xeon)."]}